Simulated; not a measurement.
{"formula": "ScZnInSn", "space_group": "Pmmm", "property": "optical response and colour of a metal", "method": {"name": "r²SCAN", "program": "dft", "known_error": "In our tests on 21 metals, its reflectance near 633 nm missed the measured one by 4 percentage points in the median, but by 19 to 28 in copper, TiN and AuAl₂, and in an earlier test by 38 in VN."}, "notes": ["The spectrum is that of independent particles, without local fields or spin–orbit coupling. The free electrons' damping isn't calculated, but taken as 0.1 eV. The transitions between bands are smeared by 0.1 eV, and their lifetimes, which would smooth peaks and dips, are left out.", "A reflectance is a flat surface's at normal incidence, and the colour is that of its mirror reflection in daylight. They and ε are means over polarisations. The film is free-standing and has that mean ε, and the sunlight is AM1.5G. The sphere is far smaller than the wavelength, and a value for a range is a mean over photon energy.", "The lowest plasmon is taken as the first energy at which ε₁ rises through zero with an ε₂ under 2, or under 5 if that zero is sharp. The strongest peak of energy loss can lie far higher. Over 8 eV ε₁ often grazes zero, so the plasmon can be many eV wide, and another zero could have counted. Its energy hasn't been tested against measurement.", "The remaining notes are on the crystal's structure and ground state.", "r²SCAN puts grey tin, the reference for Sn, about 0.1 eV per atom too far below white tin, the metal (against the real difference in Mehl et al., arXiv:2010.07168). So a metal's formation energy can be about 0.1 eV too high for each Sn atom, as our fit to measured intermetallics also finds, with a wide scatter. That changes its energy above the hull only where elemental Sn is a competing phase."], "structure": {"cell": {"a": 4.252, "b": 4.306, "c": 4.521}, "sites": [["Sc", "1a", 0, 0, 0], ["Zn", "1g", 0, 0.5, 0.5], ["In", "1d", 0.5, 0, 0.5], ["Sn", "1f", 0.5, 0.5, 0]], "relaxed_in": "r²SCAN", "starting_structure": "a calculated one from the Alexandria database"}, "values": {"unscreened_plasma_energy_of_free_electrons_eV": 6.23, "least_unscreened_plasma_energy_over_polarisations_eV": 6.17, "polarisation_of_plasmon_and_onset": "none, as they are those of the mean ε", "lowest_plasmon_eV": 13.17, "interband_onset_eV": null, "reflectance_percent": {"450 nm": 59, "550 nm": 67, "633 nm": 69, "650 nm": 69}, "permittivity_at_633_nm": {"ε1": -14, "ε2": 26}, "interband_ε2": {"0.5 eV": 37, "0.75 eV": 31, "1 eV": 32, "1.25 eV": 36, "1.5 eV": 40, "2 eV": 25, "3 eV": 14, "5 eV": 7.7}, "plasmonic_quality_−ε1/ε2_at_633_nm": 0.52, "colour_CIELAB": {"L*": 85, "a*": -1, "b*": 6, "C*": 6}, "sunlight_absorbed_by_an_opaque_piece_percent": 32, "daylight_through_a_10_nm_film_percent": 18, "width_of_hyperbolic_range_eV": 0.0, "absorption_of_a_small_sphere_in_water_um2_per_um3": {"400 to 700 nm": 14, "700 to 1350 nm": 3.7}, "mean_interband_ε2_from_800_to_2500_nm": 34}, "ground_state": {"method": "r²SCAN", "program": "dft", "energy_above_hull_meV_per_atom": 47, "magnetic_order": "none"}, "notes_on_the_results": {"notes": ["The free electrons' plasma energy is 6.23 eV (6.2 along a, 6.3 along b and 6.2 along c). With the transitions between bands, the lowest plasmon lies at 13.17 eV, where the mean ε₁ rises through zero and ε₂, with the free electrons' part, is 0.27.", "Up to 8 eV, the mean ε₂ of the transitions between bands has a local peak of 41 at 1.4 eV. It is already over 1 at 0.3 eV, the lowest energy that is looked at, so no onset is given. A clear window, in which it stays under 1 just above the plasmon, is looked for only where the plasmon lies under 5 eV.", "At 633 nm, depending on the polarisation, it reflects 67% along a, 67% along b and 73% along c, a contrast of 6 points.", "The absorption of a small sphere of it in water has no strong, clear peak between 0.5 and 5 eV, but rises to 60 μm² per μm³ by 5 eV. The sphere's plasmon needs ε₁ near −3.5 and a small ε₂.", "From 1.21 eV to 1.40 eV, ε₁ is negative for one polarisation and positive for another. But to count as hyperbolic it has to be larger in size than ε₂ in both, and no such range is 0.05 eV wide. Within that stretch it comes nearest at 1.28 eV, where ε is 3.3 + 33i along a, −7.6 + 41i along b and −4.8 + 41i along c."]}, "run_times": {"this_property": ["r²SCAN single point with independent-particle optics (4 atoms, 686 k-points, 56 bands, k·p interpolation between the k-points): 51 s on 4 vCPUs (AMD EPYC)."]}}